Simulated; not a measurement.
{"property": "XPS core-level shifts at a defect", "host": "zinc-blende ZnS", "formula": "ZnS", "space_group": "F-43m", "defect": "P on a site of S", "symbol": "P_S(-1)", "charge": -1, "series": ["Core-level shifts of the host's atoms around a guest on a site of S in zinc-blende ZnS"], "method": "Every value is calculated by DFT, and not measured, in the plane-wave PAW program VASP 6.6.1. The cell has 216 sites, on a lattice from r²SCAN in our DFT code, with one mean-value k-point, a cutoff of 320 eV, a finer grid for the density than usual and the PAW files P_GW, S_GW and Zn. The start is the lowest state of this charge in an earlier search of many sites, shapes and spins, in r²SCAN and HSE06. Its relaxation is in the meta-GGA r²SCAN, as a closed shell. That state's bonds, charges and core levels are used to choose at most three atoms, within 5.5 Å of the defect. On that structure, r²SCAN, the screened hybrid HSE06 and the GGA PBEsol give each one's binding energy as the difference of two total energies (ΔSCF), without and with a whole core hole. Its electron leaves the cell, the valence electrons relax, and the atoms and the other core electrons are held. The hole has no spin, and there is no spin–orbit coupling. Such an energy holds a constant of the PAW file, so only its shift is given, from a reference in the same supercell. Our own code aligns each cell with the perfect one by its far atoms' core levels, and takes out the potential of a charged defect's images, as Kumagai and Oba's point charges (Phys. Rev. B 89, 195205) in the crystal's calculated static permittivity. Bader charges are from critic2, with the smooth valence density summed in the whole density's basins, so they can differ from all-electron ones. The warm-ups start from neutral atoms' density, which in a charged cell draws a harmless warning from VASP's mixer (BRMIX).", "definitions": "A positive shift is to a higher binding energy. It's that between two peaks of one sample, with one Fermi level, in the limit of few defects. A defect that moves the Fermi level also moves all the peaks together, which isn't counted. A charged defect's own potential is counted, with no screening by free carriers or by a nearby defect of the other sign. The initial-state part is from the Kohn–Sham core level in the ground state, and the screening part is the rest, which is negative where the electrons screen the hole better than at the reference. The final state is the one that an SCF with a closed shell reached, and there are no satellites, widths or intensities. Few atoms lie beside a dilute defect, so a shift doesn't show that its peak could be seen. A small v is a vacancy.", "lab_check": "This method missed its lab check, whose mark was a mean miss of 25%. On 36 shifts of a host's atom with one or two known bonds changed, r²SCAN's mean miss was 0.63 eV, or 56% of the measured shifts' mean size (59% in HSE06 and 52% in PBEsol). Of the 34 that were measured at 0.3 eV or more, it gave 33 the right sign and 1 almost no shift, but it gave the smaller shift of Si–H in silicon the wrong sign. All are lines of O, C, Si, Ge or As, so no metal's line was checked, and none was measured at a lone defect in a bulk crystal. They are of the same bond at a surface, at an interface or in a film, where its strain, screening and charge differ. Our shift was too large in 13 of the 14 where our defect was charged (mostly O–H), and too small in 15 of the 22 where it was neutral. On 6 shifts between two forms of a guest, mostly in heavily doped or implanted samples, r²SCAN's mean miss was 2.55 eV (89%), with every sign right. Most of that miss is from two shifts in SiO₂ between forms of opposite charge, which it made about 2.5 times too large.", "known_error": "In our tests in r²SCAN, a cell about twice as large moved 35 shifts at 16 charged defects by a mean 0.02 eV (1.5% of their mean size) and at most 0.08, and 12 shifts at 6 neutral ones by a mean 0.04 eV (6%) and at most 0.15, at a deep defect in silicon. A cutoff of 600 eV with harder PAW files for the light elements moved 20 shifts by a mean 0.01 eV (0.7%). Like atoms' core levels in the perfect cells differ by up to 0.04 eV, and mostly by under 0.01, so a shift of under 0.1 eV means little. Searching 47 defects again, with three times the random moves, found a state that was over 0.1 eV lower at 5 of their 154 stable charges (3%), all in oxides.", "notes": ["P's own line isn't given, as this defect is the reference for P's other forms in this crystal.", "In our tests on a few gas molecules, the frozen core of this PAW file for S made S 2p shifts about 6% larger than all-electron ΔSCF's in PySCF."], "lines": [{"line": "Zn 2p", "atom": "Zn4", "which": "the Zn whose bonds the defect changes most, or one of several such, which is on or near a site of its own, 2.3 Å from the nearest part of the defect", "neighbours_in_r²SCAN": "1 P at 2.26 Å and 3 S at 2.37 to 2.38 Å", "Bader_charge_in_r²SCAN_e": 0.81, "against": "the line of Zn in the perfect crystal", "shift_eV": {"r²SCAN": -0.9, "HSE06": -0.94, "PBEsol": -0.84}, "agreement_between_methods": "The three methods agree on the sign. They span 0.10 eV, or 11% of their mean size.", "parts_in_r²SCAN_eV": {"initial_state": -0.73, "screening": -0.17}, "alignment_and_images_included_in_r²SCAN_eV": -0.29, "reference_sites_in_r²SCAN": [{"neighbours": "4 S at 2.33 Å", "Bader_charge_e": 0.94}]}, {"line": "S 2p", "atom": "S8", "which": "of the S at and around the defect, the one with the largest initial-state shift, which is on or near a site of its own, 3.8 Å from the nearest part of the defect", "neighbours_in_r²SCAN": "4 Zn at 2.31 to 2.38 Å", "Bader_charge_in_r²SCAN_e": -0.94, "against": "the line of S in the perfect crystal", "shift_eV": {"r²SCAN": -0.47, "HSE06": -0.47, "PBEsol": -0.44}, "agreement_between_methods": "The three methods agree on the sign. They span 0.03 eV, or 7% of their mean size.", "parts_in_r²SCAN_eV": {"initial_state": -0.45, "screening": -0.02}, "alignment_and_images_included_in_r²SCAN_eV": -0.28, "reference_sites_in_r²SCAN": [{"neighbours": "4 Zn at 2.33 Å", "Bader_charge_e": -0.94}]}], "structure_in_r²SCAN": {"shape": "One P lies on a 4-fold site of S, with 4 Zn at 2.26 Å.", "largest_force_eV_per_Å": 0.01, "triplet_above_the_closed_shell_at_this_structure_and_k_point_eV": 2.95, "nearest_and_most_shifted_atoms": {"columns": "atom, x, y and z (Å from the defect's middle), Bader charge (e), and initial-state shift (eV; S 2p and Zn 2p) from its own site in the perfect crystal, or for one of the defect's own atoms from its reference", "rows": ["P1 0.000 0.000 0.000 -0.86 –", "Zn2 1.306 -1.307 1.307 +0.81 -0.73", "Zn3 1.306 1.306 -1.308 +0.81 -0.73", "Zn4 -1.307 1.306 1.307 +0.81 -0.73", "Zn5 -1.307 -1.307 -1.306 +0.81 -0.73", "S6 -2.714 0.011 2.714 -0.94 -0.45", "S7 -0.010 -2.713 -2.714 -0.94 -0.45", "S8 2.714 2.714 -0.010 -0.94 -0.45", "S9 2.714 -2.714 0.011 -0.94 -0.45", "S10 -2.714 -2.714 -0.011 -0.94 -0.45", "S11 2.714 -0.011 2.714 -0.94 -0.45", "S12 0.011 -2.714 2.714 -0.94 -0.45", "S13 -2.714 2.715 0.011 -0.94 -0.45", "S14 -2.714 -0.011 -2.714 -0.94 -0.45", "S15 0.011 2.714 -2.714 -0.94 -0.45", "S16 2.715 0.011 -2.714 -0.94 -0.45", "S17 -0.010 2.714 2.715 -0.94 -0.45"]}, "primitive_cell_Å": ["2.6951 -2.6951 0.0000", "-2.6951 0.0000 -2.6951", "2.6951 2.6951 0.0000"], "supercell_matrix": [[-3, 0, 3], [-3, 0, -3], [-3, -6, -3]], "nearest_image_Å": 16.2}, "run_times": ["r²SCAN relaxation in VASP, with core levels and a triplet's single point (216 atoms): 1,720 s on 16 vCPUs (AMD EPYC).", "r²SCAN relaxation of the perfect cell in VASP, with core levels (216 atoms): 794 s on 16 vCPUs (Intel Xeon).", "r²SCAN single point in VASP, and its Bader charges in critic2, 2 runs (216 atoms): 993 to 1,267 s each on 16 vCPUs (Intel Xeon).", "r²SCAN single points without a core hole and with each, in VASP, from a semilocal warm-up, 3 runs (216 atoms): 1,336 to 1,884 s each on 16 vCPUs (AMD EPYC, Intel Xeon).", "HSE06 single point without a core hole, in VASP, from a semilocal warm-up, 2 runs (216 atoms): 3,173 to 3,442 s each on 16 vCPUs (AMD EPYC).", "HSE06 single point with a core hole, in VASP, from a semilocal warm-up, 4 runs (216 atoms): 3,404 to 5,213 s each on 16 vCPUs (AMD EPYC, Intel Xeon).", "PBEsol single points without a core hole and with each, in VASP, from a semilocal warm-up, 3 runs (216 atoms): 1,178 to 1,955 s each on 16 vCPUs (AMD EPYC, Intel Xeon).", "PBEsol single point without a core hole, in VASP, from a semilocal warm-up (216 atoms): 475 s on 16 vCPUs (AMD EPYC)."]}